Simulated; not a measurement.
{"material": "amorphous SiO₂/largely crystalline HfO₂ with an oxide layer of 75% Sm and 25% Zr", "family": "dipole layers between amorphous silica and largely crystalline hafnia", "design": {"dopant": "Zr", "codopant": "Sm", "share": 75}, "added_cations_1e14_per_cm2": {"Sm": 5.44, "Zr": 1.81}, "method": "Learned potentials made this structure. NEP89 quenched the two films, and PET-MAD relaxed them, and then, with every mass set to 25 u, melted the middle of the stack at 5000 K, held it at 3200 K for 4.5 ps, cooled it to 1400 K in 9 ps and then to 100 K, and relaxed it. r²SCAN in our DFT code at 500 eV (PAW, Γ point, dipole correction) then relaxed it for up to 12 steps, towards 0.12 eV/Å. Atoms tagged 0 stayed where the potentials put them, and those tagged 2 moved as one body. The undoped stacks' and crystalline oxides' values were calculated beforehand in our DFT code, with the same PAW files. A threshold shift is the vacuum step of a blank, which is the same stack with a layer of HfO₂, less this stack's. The learned potential is poor for open 4f shells, so it melted Y in place of Sm, and only the DFT relaxation tells the two apart. There Sm is trivalent, with its 4f electrons held in the core, so their levels are left out of the gap.", "check_against_measurements": "This method missed its check: for six elements, differences between mean shifts were 0.32 V off, where 0.25 was allowed and predicting no change gives 0.44. That supports a large change's direction, and not its size. The other quantities are unchecked. No measured shift was compared for Sm. No measured shift was compared for Zr.", "limits": "There is no silicon channel, gate metal or fixed charge, and the layer was put at the interface by hand. The potentials have no explicit long-range electrostatics. PET-MAD's energies favour large dipoles more than r²SCAN's do, so it probably exaggerates differences between layers. The slab's free faces can set its gap. The melt's height is fixed by an assumed volume for each oxide, which the added thickness mostly repeats.", "note": "This is one small glass. Its step scatters from glass to glass by 0.6 to 1.2 V, depending on the layer, so only the mean of many is a prediction. A state's shares are as our DFT code divides it among the atoms, and another division would give other shares.", "caution": "Some of these results are doubtful; see the notes after them.", "zero_of_the_shifts": "The blank only adds HfO₂ to HfO₂, which should shift nothing, yet its vacuum step lies 0.26 ± 0.05 V from that of the stack with no layer, for an unknown cause. So the zero of these shifts is unsure by about that much, and those from the blank were mostly more negative than the measured ones.", "threshold_shift_of_all_cells_V": {"mean": -0.406, "standard_error": 0.067, "cells": 128, "mean_from_the_stack_with_no_layer": -0.142}, "r2SCAN": {"vacuum_step_hafnia_less_silica_eV": -0.438, "slab_gap_eV": 3.788, "highest_filled_state_shares": {"O": 0.95, "Si": 0.0, "Hf": 0.05, "Sm": 0.0, "Zr": 0.0}, "lowest_empty_state_shares": {"O": 0.47, "Si": 0.03, "Hf": 0.16, "Sm": 0.2, "Zr": 0.14}, "threshold_shift_V": -0.31, "largest_force_left_eV_per_angstrom": 0.117, "dopants": {"Sm": {"effective_coordination_number": 6.17, "oxygen_bond_angstrom": 2.381, "share_of_its_oxygens_on_Si": 0.42, "share_of_its_oxygens_on_Hf": 0.62}, "Zr": {"effective_coordination_number": 5.45, "oxygen_bond_angstrom": 2.096, "share_of_its_oxygens_on_Si": 0.45, "share_of_its_oxygens_on_Hf": 0.27}}, "Si_O_Si_bridges": 41, "oxygens_on_one_Si": 14, "O_O_bonds": 0}, "structure_from_the_learned_potentials": {"cell_angstrom": [10.5, 10.5, 29.0], "elements": "O Si Si O Si Si O O O O O O O O Si Si O Si O O Si O Si O O O O O O O O O Si Si Si Si O Si O O O O O O O O O Si Si Si O O Si O Si Si Si O O Si O Si O O O O O O O O Si O O O O Hf O Hf Hf O O Hf O O Hf O O O O O O O O O Hf O O O O Hf Hf O Hf Hf Hf O O Hf O Hf O O Hf Hf Hf O Hf O Hf Hf O Hf O O O O O O O O O O O O Hf O O Hf O O Hf Hf O O Sm O O Sm Zr O O Sm O O O O Sm Zr O O Sm Sm O O O", "tags": "001111010100100111101010100001111000001110011111100001000101111000001001212112212111211222221112121212211222212222211212111111122121111222211212111111111111111111111", "positions_angstrom": [[3.792, 8.636, 7.513], [7.759, 6.128, 5.78], [9.835, 1.21, 9.344], [4.989, 10.01, 11.938], [10.45, 8.76, 8.773], [1.624, 7.675, 11.145], [2.529, 9.743, 5.584], [2.474, 6.567, 10.342], [0.84, 8.974, 7.387], [9.589, 7.376, 8.821], [9.82, 1.981, 7.915], [0.315, 0.647, 5.895], [0.873, 8.62, 10.093], [5.934, 2.507, 5.489], [5.158, 8.145, 8.254], [6.603, 9.971, 11.389], [7.542, 3.917, 11.67], [3.152, 1.278, 8.911], [10.261, 6.0, 15.369], [5.305, 6.587, 7.872], [9.706, 2.561, 14.341], [7.894, 6.068, 7.391], [3.575, 5.563, 11.029], [7.062, 10.428, 5.444], [6.437, 2.924, 9.56], [6.581, 5.103, 5.332], [7.075, 1.338, 7.642], [5.059, 8.904, 5.206], [7.426, 7.683, 5.371], [4.838, 8.415, 9.822], [2.84, 8.702, 11.741], [6.39, 0.238, 9.947], [7.842, 3.485, 10.16], [0.003, 4.905, 5.919], [1.467, 10.311, 6.668], [2.9, 5.617, 5.713], [6.392, 8.9, 7.511], [5.436, 4.038, 5.797], [2.8, 4.545, 12.044], [4.544, 6.366, 12.067], [8.345, 1.731, 16.919], [0.161, 3.307, 5.765], [8.515, 2.015, 5.593], [4.306, 4.98, 9.716], [0.869, 6.952, 12.355], [8.749, 2.11, 10.197], [2.735, 2.542, 9.762], [7.075, 3.796, 13.218], [6.102, 1.471, 8.896], [7.073, 1.446, 6.023], [10.377, 5.223, 7.518], [4.625, 1.343, 8.221], [3.629, 8.592, 5.877], [8.629, 4.76, 9.477], [6.535, 8.962, 5.872], [9.963, 1.967, 6.295], [4.356, 5.309, 8.137], [8.384, 4.672, 16.66], [9.2, 5.596, 5.198], [9.98, 4.636, 16.272], [3.21, 0.04, 9.991], [3.983, 9.407, 10.776], [9.539, 10.117, 9.0], [1.372, 5.433, 5.245], [4.016, 4.548, 5.126], [2.956, 5.472, 7.338], [5.168, 4.098, 7.412], [2.117, 0.875, 7.742], [6.922, 8.394, 11.593], [3.246, 7.139, 5.305], [9.157, 5.873, 8.37], [6.066, 2.555, 13.511], [4.322, 7.464, 23.874], [3.167, 1.457, 13.388], [0.825, 10.278, 23.829], [4.635, 2.266, 18.577], [4.306, 9.096, 20.339], [0.824, 3.658, 22.339], [4.325, 8.91, 22.352], [8.165, 7.434, 14.037], [6.076, 5.073, 21.858], [2.705, 8.012, 19.657], [2.865, 8.429, 17.755], [6.049, 4.809, 18.462], [4.324, 3.657, 22.342], [5.851, 6.566, 16.366], [5.998, 8.129, 18.721], [6.076, 10.323, 21.868], [0.823, 5.023, 23.814], [7.822, 10.277, 23.829], [7.826, 5.024, 23.814], [2.574, 5.072, 21.858], [6.475, 1.788, 19.201], [9.508, 9.932, 18.163], [5.959, 10.04, 19.712], [7.822, 2.22, 23.87], [0.384, 1.086, 10.622], [7.822, 7.464, 23.873], [9.356, 0.97, 14.493], [6.073, 6.319, 23.444], [7.496, 3.137, 17.941], [4.322, 2.218, 23.872], [0.824, 8.911, 22.355], [2.678, 4.725, 19.681], [9.45, 8.536, 19.49], [2.575, 2.543, 22.057], [9.574, 7.797, 22.063], [7.824, 8.91, 22.353], [9.573, 10.323, 21.873], [6.161, 6.346, 19.749], [6.073, 7.796, 22.061], [2.573, 10.324, 21.87], [9.573, 6.318, 23.444], [9.572, 1.076, 23.453], [2.574, 6.319, 23.444], [0.078, 2.41, 12.939], [9.865, 5.257, 19.474], [0.824, 2.22, 23.869], [8.8, 10.359, 16.399], [6.073, 1.072, 23.451], [0.836, 8.735, 20.198], [9.67, 0.612, 12.339], [0.299, 4.788, 17.635], [4.597, 0.285, 18.345], [0.865, 4.002, 20.214], [4.156, 3.346, 20.249], [1.525, 6.382, 19.19], [9.573, 2.544, 22.059], [4.328, 10.276, 23.826], [7.204, 9.213, 16.397], [4.325, 5.023, 23.815], [4.04, 6.349, 19.838], [3.074, 6.07, 16.206], [3.338, 3.876, 17.936], [4.655, 4.92, 16.683], [9.575, 5.072, 21.857], [6.072, 2.544, 22.058], [7.822, 3.659, 22.34], [2.574, 7.798, 22.062], [4.047, 4.071, 14.895], [4.591, 2.122, 14.706], [2.574, 1.074, 23.452], [7.756, 9.271, 20.271], [0.824, 7.464, 23.873], [2.059, 2.507, 11.775], [0.049, 9.511, 12.881], [8.167, 6.542, 19.95], [8.03, 7.029, 16.291], [10.281, 7.823, 13.961], [4.748, 7.944, 14.207], [6.495, 5.236, 13.628], [3.255, 9.645, 13.885], [8.581, 3.792, 19.452], [8.426, 3.484, 14.055], [1.866, 7.942, 14.633], [5.484, 2.836, 16.747], [3.133, 6.091, 14.009], [6.296, 7.178, 13.123], [0.033, 3.31, 15.492], [7.744, 0.283, 12.172], [1.236, 7.123, 16.888], [4.991, 8.732, 16.726], [9.958, 8.72, 15.729], [4.443, 0.149, 15.371], [9.663, 7.118, 18.06]]}, "structure_after_r2SCAN": {"cell_angstrom": [10.5, 10.5, 29.0], "elements": "O Si Si O Si Si O O O O O O O O Si Si O Si O O Si O Si O O O O O O O O O Si Si Si Si O Si O O O O O O O O O Si Si Si O O Si O Si Si Si O O Si O Si O O O O O O O O Si O O O O Hf O Hf Hf O O Hf O O Hf O O O O O O O O O Hf O O O O Hf Hf O Hf Hf Hf O O Hf O Hf O O Hf Hf Hf O Hf O Hf Hf O Hf O O O O O O O O O O O O Hf O O Hf O O Hf Hf O O Sm O O Sm Zr O O Sm O O O O Sm Zr O O Sm Sm O O O", "tags": "001111010100100111101010100001111000001110011111100001000101111000001001212112212111211222221112121212211222212222211212111111122121111222211212111111111111111111111", "positions_angstrom": [[3.792, 8.636, 7.513], [7.759, 6.128, 5.78], [9.827, 1.198, 9.315], [4.948, 10.304, 11.886], [10.433, 8.775, 8.757], [1.688, 7.848, 11.106], [2.529, 9.743, 5.584], [2.55, 6.765, 10.281], [0.84, 8.974, 7.387], [9.594, 7.375, 8.824], [9.82, 1.981, 7.915], [0.315, 0.647, 5.895], [0.853, 8.72, 10.069], [5.934, 2.507, 5.489], [5.158, 8.145, 8.254], [6.584, 10.188, 11.487], [7.681, 3.926, 11.647], [3.142, 1.381, 8.864], [10.674, 6.406, 15.162], [5.305, 6.587, 7.872], [9.822, 2.975, 14.239], [7.894, 6.068, 7.391], [3.676, 5.82, 11.032], [7.062, 10.428, 5.444], [6.438, 2.967, 9.542], [6.581, 5.103, 5.332], [7.075, 1.338, 7.642], [5.059, 8.904, 5.206], [7.426, 7.683, 5.371], [4.86, 8.557, 9.798], [2.866, 8.884, 11.685], [6.448, 0.312, 9.961], [7.857, 3.485, 10.138], [0.003, 4.905, 5.919], [1.467, 10.311, 6.668], [2.9, 5.617, 5.713], [6.392, 8.9, 7.511], [5.436, 4.038, 5.797], [2.836, 4.837, 12.012], [4.564, 6.669, 12.09], [8.658, 2.307, 16.805], [0.161, 3.307, 5.765], [8.515, 2.015, 5.593], [4.359, 5.107, 9.744], [0.986, 7.192, 12.386], [8.718, 2.069, 10.184], [2.732, 2.75, 9.52], [7.15, 4.026, 13.164], [6.102, 1.499, 8.895], [7.073, 1.446, 6.023], [10.377, 5.223, 7.518], [4.625, 1.343, 8.221], [3.629, 8.592, 5.877], [8.657, 4.737, 9.445], [6.535, 8.962, 5.872], [9.963, 1.967, 6.295], [4.356, 5.309, 8.137], [8.692, 5.194, 16.496], [9.2, 5.596, 5.198], [10.282, 5.12, 16.112], [3.186, 0.232, 10.026], [4.017, 9.576, 10.737], [9.509, 10.121, 8.961], [1.372, 5.433, 5.245], [4.016, 4.548, 5.126], [2.956, 5.472, 7.338], [5.168, 4.098, 7.412], [2.117, 0.875, 7.742], [6.875, 8.642, 11.8], [3.246, 7.139, 5.305], [9.157, 5.873, 8.37], [6.079, 2.852, 13.46], [4.653, 8.074, 23.689], [3.18, 1.977, 13.303], [1.155, 10.889, 23.644], [4.867, 2.802, 18.407], [4.698, 9.605, 20.133], [1.155, 4.269, 22.154], [4.655, 9.52, 22.167], [8.278, 7.739, 14.079], [6.407, 5.684, 21.672], [3.0, 8.579, 19.554], [3.049, 9.097, 17.686], [6.406, 5.573, 18.128], [4.654, 4.268, 22.156], [6.084, 7.032, 15.711], [6.376, 8.583, 18.422], [6.407, 10.934, 21.682], [1.154, 5.634, 23.629], [8.152, 10.888, 23.644], [8.157, 5.635, 23.629], [2.905, 5.683, 21.673], [6.723, 2.344, 19.011], [9.77, 10.411, 18.013], [6.279, 10.624, 19.497], [8.152, 2.83, 23.685], [0.4, 1.194, 10.544], [8.152, 8.075, 23.688], [9.583, 1.356, 14.419], [6.404, 6.93, 23.259], [7.745, 3.72, 17.755], [4.652, 2.828, 23.687], [1.155, 9.522, 22.169], [2.975, 5.309, 19.506], [9.759, 9.097, 19.422], [2.905, 3.154, 21.872], [9.905, 8.408, 21.878], [8.154, 9.522, 22.168], [9.903, 10.934, 21.688], [6.454, 6.923, 19.616], [6.404, 8.407, 21.876], [2.904, 10.935, 21.685], [9.904, 6.929, 23.259], [9.903, 1.687, 23.268], [2.904, 6.93, 23.259], [-0.003, 2.83, 12.736], [10.131, 5.796, 19.374], [1.154, 2.831, 23.684], [8.98, 10.898, 16.293], [6.404, 1.683, 23.266], [1.159, 9.355, 20.04], [9.593, 0.971, 12.265], [0.574, 5.3, 17.494], [4.835, 0.838, 18.191], [1.171, 4.568, 20.049], [4.502, 3.963, 20.056], [1.808, 6.961, 19.103], [9.903, 3.155, 21.874], [4.658, 10.886, 23.641], [7.316, 9.91, 16.272], [4.655, 5.634, 23.63], [4.34, 6.918, 19.648], [3.395, 6.756, 16.181], [3.615, 4.441, 17.769], [4.891, 5.482, 16.469], [9.905, 5.683, 21.672], [6.402, 3.155, 21.873], [8.153, 4.27, 22.155], [2.905, 8.409, 21.877], [4.068, 4.57, 14.831], [4.563, 2.615, 14.619], [2.904, 1.685, 23.267], [8.037, 9.846, 20.087], [1.154, 8.075, 23.688], [2.035, 2.841, 11.596], [-0.041, 9.838, 12.719], [8.439, 7.111, 19.884], [8.151, 7.611, 16.442], [10.29, 8.199, 13.888], [4.672, 8.484, 14.13], [6.591, 5.485, 13.422], [3.186, 10.151, 13.755], [8.779, 4.377, 19.319], [8.438, 3.763, 14.102], [1.837, 8.516, 14.576], [5.748, 3.409, 16.621], [2.995, 6.542, 13.918], [6.327, 7.451, 13.415], [0.243, 3.762, 15.294], [7.662, 0.581, 12.275], [1.405, 7.753, 16.814], [5.044, 9.277, 16.496], [9.962, 9.123, 15.66], [4.405, 0.712, 15.318], [9.941, 7.615, 18.064]]}, "notes_on_the_results": {"known_limit": "Where our DFT code holds a lanthanide's 4f shell in the core, it uses pslibrary's PAW files with an added f projector. That projector was set by agreement with VASP, so a repeat in VASP isn't wholly independent. "}, "run_times": ["melt and quench of 2 cells with the learned potential PET-MAD, 64 runs (165 atoms): 2,221 to 6,675 s each on 4 vCPUs (AMD EPYC, Intel Xeon).", "r²SCAN relaxation in our DFT code, 128 runs (165 atoms): 161 to 1,222 s each on 16 vCPUs (AMD EPYC, Intel Xeon).", "HSE06 single point in our DFT code, 4 runs (165 atoms): 526 to 1,057 s each on 16 vCPUs (AMD EPYC, Intel Xeon)."]}